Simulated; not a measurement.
{"material": "amorphous C₆₁H₂₄B₁₅ at 2.814 g/cm³", "nominal_atomic_percent": {"B": 15.0, "C": 61.0, "H": 24.0}, "how_its_cells_were_made": "Learned potentials (NEPs) cooled 6 melts of about 120 atoms (starting temperature 4000 K) at 8.8 to 560 K/ps, at the stated density. Of several coolings of each, the amorphous one of lowest energy was annealed by the learned potential PET-MAD. The amorphous ones were 6 from NEP89. VASP, in r²SCAN+rVV10 without spin, then relaxed each glass's atoms at 0 K. Springs hindered gas molecules from forming while it was hot. The density is an input. So fast a quench leaves far more dangling bonds than a real film has, and the composition may really crystallise or unmix.", "cell": "Number 4 of 6. One cell's values scatter about the glass's.", "atoms_in_the_cell": {"B": 18, "C": 72, "H": 28}, "structure": {"method": "A learned potential's quench, last relaxed in r²SCAN+rVV10 by our DFT code.", "cubic_cell_side_angstrom": 8.626, "positions_angstrom": {"B": [[4.41, 5.53, 0.94], [7.22, 1.76, 0.41], [0.53, 0.11, 4.3], [1.12, 3.92, 6.05], [6.07, 6.27, 2.21], [2.81, 4.05, 7.69], [2.89, 2.63, 4.99], [8.48, 6.54, 5.75], [1.67, 6.7, 7.27], [1.73, 7.18, 1.19], [8.59, 4.6, 1.71], [4.21, 8.35, 4.85], [3.78, 1.98, 0.8], [1.14, 4.4, 3.58], [5.65, 1.3, 0.07], [8.23, 2.13, 6.26], [7.11, 4.19, 6.67], [5.21, 2.3, 2.37]], "C": [[0.03, 6.09, 2.56], [2.17, 2.66, 7.39], [0.29, 3.92, 4.74], [4.19, 3.18, 1.59], [6.79, 6.47, 8.39], [6.35, 1.21, 4.93], [6.78, 2.58, 2.62], [2.34, 6.35, 8.58], [0.27, 5.05, 0.08], [7.9, 0.68, 6.74], [2.16, 3.39, 2.99], [4.54, 7.74, 6.19], [3.26, 0.69, 1.51], [5.5, 7.83, 2.18], [5.05, 0.87, 4.42], [8.01, 7.85, 4.86], [7.07, 2.32, 4.11], [4.03, 0.0, 7.33], [7.32, 3.69, 1.76], [1.78, 7.99, 4.38], [5.44, 4.36, 6.77], [6.34, 4.19, 0.79], [8.21, 3.97, 7.91], [3.64, 5.4, 2.36], [7.21, 0.43, 8.04], [2.98, 8.46, 3.99], [8.3, 6.45, 8.61], [4.07, 1.43, 6.91], [0.11, 7.03, 1.34], [1.76, 5.07, 8.47], [0.23, 7.04, 7.29], [1.29, 2.02, 8.24], [4.92, 4.04, 0.64], [4.51, 3.71, 7.86], [4.4, 8.21, 1.23], [3.15, 1.01, 3.07], [8.44, 2.49, 4.71], [1.13, 3.56, 1.99], [6.28, 7.84, 7.94], [0.56, 8.52, 7.14], [2.1, 6.12, 5.91], [1.92, 0.13, 1.03], [6.36, 1.42, 1.7], [0.73, 1.6, 3.9], [3.36, 4.12, 5.21], [8.24, 0.59, 0.48], [8.07, 8.34, 1.66], [3.77, 6.19, 8.4], [6.11, 5.65, 0.76], [4.5, 1.5, 3.4], [2.46, 6.36, 2.44], [5.18, 7.14, 3.4], [3.46, 3.92, 2.62], [1.37, 5.93, 3.37], [4.88, 4.09, 5.39], [6.68, 0.08, 2.25], [7.81, 5.0, 5.4], [2.41, 4.72, 6.24], [4.53, 2.22, 8.07], [7.36, 5.86, 3.06], [2.76, 1.87, 6.3], [6.94, 5.23, 4.27], [5.01, 8.51, 8.52], [5.52, 4.82, 4.19], [7.36, 3.27, 0.25], [1.63, 6.6, 4.73], [4.77, 5.8, 3.3], [7.04, 0.03, 5.66], [0.52, 2.98, 7.19], [0.98, 0.61, 8.45], [6.05, 7.71, 6.41], [2.18, 2.08, 3.68]], "H": [[3.02, 8.38, 7.62], [0.59, 2.63, 1.87], [0.28, 1.66, 2.91], [0.06, 0.08, 2.47], [5.62, 3.99, 3.44], [1.33, 0.57, 1.82], [3.88, 5.56, 7.54], [4.16, 6.73, 6.27], [7.55, 7.43, 3.97], [6.17, 1.8, 5.82], [4.02, 3.7, 3.49], [2.2, 0.98, 6.11], [4.8, 1.54, 6.16], [1.29, 8.57, 6.33], [6.77, 5.86, 7.5], [5.29, 5.42, 6.89], [3.17, 4.81, 4.41], [3.77, 7.36, 1.22], [6.35, 6.72, 6.1], [5.12, 3.05, 5.21], [2.95, 7.21, 2.92], [6.61, 3.18, 4.55], [1.77, 3.85, 1.15], [6.88, 0.23, 3.29], [1.19, 2.51, 0.54], [7.1, 2.89, 6.42], [4.27, 7.04, 8.09], [5.91, 7.28, 4.18]]}}, "density": {"method": "It's an input.", "g_per_cm3": 2.81}, "pressure": {"method": "The static pressure at that density, in r²SCAN+rVV10 by our DFT code.", "known_error": "It was within 1.5 GPa of VASP's in 19 films. It depends on the quench, and isn't a prediction of a deposited film's stress.", "caution": "Some of these results are doubtful; see the notes after them.", "gpa": 29.7, "notes_on_the_results": {"caution": ["At this density the quenched network is strongly compressed, so the values below aren't those of a film that is free of stress."]}}, "thermal_conductivity": {"method": "Calculated by the harmonic theory of Allen and Feldman, in r²SCAN+rVV10 without spin, by our plane-wave PAW DFT code. That relaxed the cell's atoms again at its volume, to 0.003 eV/Å, and found its force constants by perturbation theory, at 500 eV and the k-point (¼, ¼, ¼). They were interpolated to 4×4×4 wavevectors. The long-ranged forces of the Born charges are left out in this cell, where the filled and empty levels at that k-point, which may be a defect's, lie within 0.5 eV, and the levels there are smeared by 0.05 eV. A mode's diffusivity sums its couplings to the others by the heat flux, and we gave that sum's delta function a Gaussian's standard deviation of 2.8 meV, which is four spacings of the lower half of the modes. The modes have Bose–Einstein statistics, and the structure is frozen at every temperature. Anharmonicity, the long free paths of sound waves, any electrons' heat and a film's interfaces are left out.", "known_error": "It failed its check, and can read far too low. For 17 films of silicon nitride, silicon and carbon at room temperature, it gave a median 0.7 of the measured value, and 0.4 to 1.0 for eight in ten. It told them apart no better than one constant does. Hydrogenated silicon came out at a third of the measured value, and a bulk diamond-like carbon at under a tenth. Three carbon films read 0.8 to 1.5 at room temperature, and 0.4 to 0.9 at 100 K.", "cautions": ["Some of these results are doubtful; see the notes after them."], "at_300_k_w_per_m_k": 1.91, "along_x_y_and_z_at_300_k_w_per_m_k": [1.86, 1.97, 1.89], "by_temperature_w_per_m_k": {"100 K": 0.444, "150 K": 0.847, "200 K": 1.25, "250 K": 1.6, "300 K": 1.91, "400 K": 2.37, "500 K": 2.68, "600 K": 2.89}, "notes_on_the_results": {"cautions": ["In this cell, halving or doubling the Gaussian changes the value at 300 K by 13%.", "In this cell, halving or doubling the Gaussian changes the value at 100 K by 41%."]}}, "run_times": ["r²SCAN+rVV10 relaxation, perturbation theory and Allen–Feldman sums in our DFT code (118 atoms): 328 s on 16 vCPUs (AMD EPYC)."]}